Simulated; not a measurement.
{"formula": "Cs2TiI4", "space_group": "Fmmm", "property": "band gap", "method": {"name": "HSE06, without phonons or spin–orbit coupling, but for the values that name the coupling", "program": "dft", "known_error": "In our tests on 44 magnetic insulators of 3d metals, HSE06 missed the measured gap, mostly an edge of absorption, by 0.7 eV on average, and was usually too wide."}, "notes": ["Whether the gap is direct is judged in the zone of the magnetic cell, which is twice as large as the crystal's primitive cell and folds its bands.", "Excitations within a partly filled d shell can absorb light far below this gap.", "That is with the moments along c, and is only an estimate, since a magnet's band edges may be other states in the two methods.", "The remaining notes are on the crystal's structure and ground state.", "r²SCAN+U+rVV10 can choose the wrong magnetic order, or give one to a crystal that really has none.", "With a U, an order of the d orbitals can distort a crystal far more than it really does."], "structure": {"cell": {"a": 8.203, "b": 8.244, "c": 18.771}, "sites": [["Cs", "8i", 0, 0, 0.3597], ["Ti", "4a", 0, 0, 0], ["I", "8e", 0.25, 0.25, 0], ["I", "8i", 0, 0, 0.1577]], "relaxed_in": "r²SCAN+U+rVV10 (U = 1.4 eV on Ti)", "starting_structure": "a calculated one from the Alexandria database"}, "values": {"band_gap_eV": 2.54, "gap_type": "indirect", "least_direct_gap_eV": 2.67, "band_gap_with_spin_orbit_eV": 2.52, "sizes_of_the_largest_moments_within_atomic_spheres_μB": {"Ti": 1.7}}, "ground_state": {"method": "r²SCAN+U+rVV10", "program": "dft", "energy_above_hull_meV_per_atom": 34, "band_gap_eV": 2.08, "band_gap_with_spin_orbit_eV": 2.06, "magnetic_order": "antiferromagnetic"}, "notes_on_the_results": {"notes": ["The gap with spin–orbit coupling is HSE06's, less the 0.02 eV that the coupling takes from the gap in r²SCAN+U+rVV10 on this structure.", "The remaining notes are on the crystal's structure and ground state.", "The crystal's structure is within 0.1 Å of space group I4/mmm.", "The crystal's relaxation began in space group I4/mmm with 7 atoms in the primitive cell, and didn't keep that symmetry."]}, "run_times": {"this_property": ["HSE06 single point with band energies, 2 runs (14 atoms, 18 k-points, bands at 7 k-points, spin-polarised): 56 to 65 s each on 32 vCPUs (Intel Xeon).", "PBEsol+U single point, 2 runs (14 atoms, 6 k-points, spin-polarised): 13 to 29 s each on 4 vCPUs (Intel Xeon).", "PBEsol+U search for the lowest filling of the orbitals (14 atoms, 6 k-points, spin-polarised, light settings): 2.6 min on 4 vCPUs (Intel Xeon).", "Together these used 78 vCPU-minutes."]}}